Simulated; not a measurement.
{"formula": "SmSbO4", "space_group": "P2_1/c", "property": "Bader charges", "method": {"name": "r²SCAN, with Bader's analysis of the density", "program": "our DFT code", "known_error": "In our tests on ten compounds of lanthanides with 4f in the core, our DFT code's charge on the lanthanide was 0.03 to 0.08 e higher than VASP's, and no other element's differed by more."}, "notes": ["Sites are numbered by element in the order of the structure's list, and are given only where an element's atoms differ by 0.05 e or more.", "A Bader charge is not an oxidation state: in a salt it's usually smaller, and in an alloy it also counts how the atoms share the space.", "Our own script averages the atoms' charges, and gives any maximum of the density on a bond between two like atoms of a non-metal or metalloid to those atoms.", "The values leave out spin–orbit coupling.", "The remaining notes are on the crystal's structure and ground state.", "Sm is calculated as trivalent, with its 4f electrons held in the core, so their moment and levels are left out. Its PAW file is pslibrary's, regenerated with an added f projector that was set by agreement with VASP.", "Sm's empty 4f level may really lie below the conduction band, and narrow the gap.", "The gap in r²SCAN is usually too narrow, unless a real 4f level lies inside it.", "The ground state's values with spin–orbit coupling are our DFT code's without it, plus the changes that VASP finds in r²SCAN, since our DFT code can't add it with our PAW files that hold 4f electrons in the core."], "caution": "The crystal's structure or ground state is in some doubt; see the notes after the results.", "structure": {"cell": {"a": 7.641, "b": 5.447, "c": 7.596, "beta": 99.67}, "sites": [["Sm", "4e", 0.1478, 0.2251, 0.396], ["Sb", "4e", 0.3368, 0.731, 0.1966], ["O", "4e", 0.1183, 0.5224, 0.1735], ["O", "4e", 0.1742, 0.4996, 0.626], ["O", "4e", 0.3317, 0.6332, 0.9427], ["O", "4e", 0.4373, 0.0909, 0.8013]], "relaxed_in": "r²SCAN", "starting_structure": "a calculated one from the Materials Project"}, "values": {"mean_charges_e": {"Sm": 2.26, "Sb": 3.09, "O": -1.34}, "charges_of_unlike_sites_e": {"O1": -1.36, "O2": -1.36, "O3": -1.33, "O4": -1.3}, "mean_basin_volumes_Å3": {"Sm": 15.1, "Sb": 9.1, "O": 13.4}}, "ground_state": {"method": "r²SCAN", "program": "our DFT code", "energy_above_hull_meV_per_atom": 0, "magnetic_order_without_4f_moments": "none"}, "notes_on_the_results": {"notes": ["The remaining notes are on the crystal's structure and ground state.", "Learned potentials relaxed some other structures of this formula and put them higher, and DFT didn't calculate them, so one may still be lower."]}, "run_times": {"this_property": ["Our DFT code, r²SCAN single point with Bader charges (24 atoms, 120 k-points): 16 s on 16 vCPUs (AMD EPYC)."]}}